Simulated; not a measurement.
{"formula": "SrCaSn", "space_group": "P4/nmm", "property": "Mössbauer parameters", "of": {"nucleus": "119Sn"}, "method": {"name": "r²SCAN", "program": "dft", "known_error": "In our tests its isomer shifts missed 27 measured ones by 0.12 mm/s on average, and its splittings were typically a quarter off, and too large for tin(II)."}, "notes": ["The parameters are for atoms at rest. Velocities are for the γ ray of 23.87 keV. The splitting has the sign of eQVzz, for the excited level's tabulated quadrupole moment Q of −132 mb (Stone, IAEA, INDC(NDS)-0833, 2021).", "The isomer shift is against CaSnO₃ or SnO₂, from the density at the nucleus by a straight line that is fitted to the measured shifts of 27 sites. How well it ranks similar crystals hasn't been tested.", "Spin–orbit coupling is left out, which can move the gradients at and beside Sn. In our tests it moved some heavy elements' by next to nothing, and Bi's in Bi₂Se₃ by over half.", "The remaining notes are on the crystal's structure and ground state.", "With spin–orbit coupling a gap in r²SCAN is usually too narrow, so it needn't be nearer the real one than the gap without."], "caution": "The crystal's structure or ground state is in some doubt; see the notes after the results.", "values": {"sites": {"Sn": {"isomer_shift_mm_per_s": 1.81, "quadrupole_splitting_mm_per_s": -0.21, "Vzz_1e21_V_per_m2": 2.57, "asymmetry": 0, "Vzz_axis": "along c (towards a neighbouring Sr)"}}}, "structure": {"origin_choice": 2, "cell": {"a": 5.117, "c": 8.274}, "sites": [["Sr", "2c", 0.25, 0.25, 0.3596], ["Ca", "2a", 0.75, 0.25, 0], ["Sn", "2c", 0.25, 0.25, 0.7647]], "relaxed_in": "r²SCAN", "starting_structure": "a calculated one from the Alexandria database"}, "ground_state": {"method": "r²SCAN", "program": "dft", "energy_above_hull_meV_per_atom": 55, "magnetic_order": "none"}, "notes_on_the_results": {"notes": ["By Löwdin's projections, Sn's valence shell holds 1.39 s and 3.62 p electrons, of which the p orbital along the axis of Vzz holds 1.19 electrons, and the two across it 1.22 each on average. These counts move charge from anions to cations, so they compare only between sites with like neighbours, and to about 0.03 electron. In our tests an imbalance of under 0.2 electron followed the gradient poorly. In a few test crystals an s electron was worth about +3.6 mm/s of shift, and a p electron −0.4.", "The remaining notes are on the crystal's structure and ground state.", "The crystal lies 55 meV per atom above another structure of this formula, a measured one (COD 1528699) in space group Pnma.", "In r²SCAN, a gap as narrow as this crystal's is often half the real one, or less."]}, "run_times": {"this_property": ["r²SCAN single point with electric field gradients (6 atoms, 192 k-points): 10 s on 4 vCPUs (Intel Xeon).", "r²SCAN single point (6 atoms, 192 k-points): 12 s on 4 vCPUs (Intel Xeon).", "Together these used 88 vCPU-seconds."]}}